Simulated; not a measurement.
{"formula": "Ti2VIr", "space_group": "Ama2", "property": "surface energy and work function", "of": {"face": "(1 1 1)", "terminations": ["2 Ti, with 2 Ir at 0.87 Å beneath it as cut", "TiV, with TiV at 0.87 Å and 2 Ir at 1.74 Å beneath it as cut"]}, "method": {"name": "r²SCAN on a slab", "program": "dft", "known_error": "In our r²SCAN tests on four faces of Fe and Ni, work functions were 0.25 to 1.0 eV too low, and Fe's mean surface energy matched measurement; other magnets' are untested."}, "notes": ["The surface stress is rough: in our test on one face of a metal, it went from 0.8 to 1.9 N/m with the mesh and the thickness.", "The moments are sizes, for each element's outermost atoms, however deep those lie. Each is within a sphere whose radius is about 0.4 of its atom's shortest bond, so a change in that bond at the face changes the value by that alone.", "The slab's two sides differ, so its energy and stress are their means, and any pair of numbers is in the order of the terminations.", "The slab is bare and stoichiometric. A learned potential (PET-OMat) chose its cut and starting positions, from which r²SCAN relaxed it, with its middle held. A reconstruction may have been missed, and no other thickness was tried.", "The values leave out spin–orbit coupling.", "The remaining notes are on the crystal's structure and ground state.", "r²SCAN can give a metal moments that are too large, or that the real one lacks, and can choose the wrong order."], "caution": "Some of these results are doubtful; see the notes after them.", "structure": {"cell": {"a": 4.972, "b": 6.928, "c": 6.914}, "sites": [["Ti", "4a", 0, 0, 0], ["Ti", "4b", 0.25, 0.1242, 0.3754], ["V", "4b", 0.25, 0.3746, 0.124], ["Ir", "4b", 0.25, 0.2473, 0.7499]], "relaxed_in": "r²SCAN", "starting_structure": "a calculated one from the Open Quantum Materials Database", "slab": {"atoms": 48, "thickness_A": 10.5, "surface_cell": {"a": 8.53, "b": 8.52, "gamma": 70.1}}}, "values": {"mean_surface_energy_J_per_m2": 2.45, "work_function_eV": [3.63, 3.79], "mean_tensile_surface_stress_averaged_over_directions_N_per_m": 1.2, "outer_atoms_move_out_from_slab_middle_A": [{"Ti": -0.13}, {"Ti": -0.17, "V": -0.31}], "moment_within_spheres_of_topmost_atoms_μB": [{"V": 0.03}, {"V": 1.64}], "their_moment_within_spheres_in_the_crystal_μB": [{"V": 0.71}, {"V": 0.71}]}, "ground_state": {"method": "r²SCAN", "program": "dft", "energy_above_hull_meV_per_atom": 77, "magnetic_order": "antiferromagnetic"}, "notes_on_the_results": {"notes": ["The slab was started in the crystal's magnetic order, and no other was tried, but the spins of some V atoms near a face turned over.", "The cut breaks 20.5 Ti–V (2.46 to 3.02 Å), 17.6 Ti–Ti (2.49 to 3.02 Å), 14.6 Ti–Ir (2.73 to 2.78 Å), 8.8 V–Ir (2.72 to 2.77 Å) and 2.9 V–V (3.03 Å) bonds per nm², for the two new faces together.", "Another cut of this face gives 2.46 J/m², as the mean of its two sides.", "The remaining notes are on the crystal's structure and ground state.", "The crystal lies 77 meV per atom above another structure of this formula, one from the Materials Project in space group Fm-3m."]}, "run_times": {"this_property": ["The learned potential PET-OMat, first guess at the structure, which DFT may not use (16 atoms): 9 s on 4 vCPUs (AMD EPYC).", "The learned potential PET-OMat, screening and relaxations of candidate slabs, 3 runs (at most 96 atoms): from 71 s (1 face) to 2.2 min (15 faces) on 16 vCPUs, summing to 4.6 min.", "r²SCAN relaxation in a fixed cell, 5 runs (48 atoms, spin-polarised, cell with vacuum): from 2.8 min (32 k-points, 7 steps) to 11 min (32 k-points, 6 steps) on 16 vCPUs, summing to 40 min.", "r²SCAN relaxation in a fixed cell (96 atoms, 18 k-points, spin-polarised, cell with vacuum, 6 steps): 22 min on 32 vCPUs (Intel Xeon).", "r²SCAN single point, 10 runs (spin-polarised): from 54 s (16 atoms, 924 k-points) to 15 min (96 atoms, 32 k-points, cell with vacuum) on 16 vCPUs, summing to 57 min.", "Together these used 39 vCPU-hours.", "These runs were for 6 cuts of its faces together."]}}